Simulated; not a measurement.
{"formula": "Dy3FeO6", "space_group": "Cmc2_1", "property": "orbital make-up of the electronic states", "method": {"name": "r²SCAN+U (U = 2.5 eV on Fe), with Löwdin's projections of the states", "program": "our DFT code", "known_error": "In our tests on eleven compounds of Cr to Ni, VASP's U, which acts on other orbitals than our DFT code's, gave the d states 1 to 9 points more of the valence edge, in one made the lowest empty state another band's, and moved the d states' centre up by up to 0.4 eV and the anion's p down by up to 0.6 in the five where those were compared, while another choice of orbitals often changes a share by 10 to 60% of itself."}, "notes": ["Our DFT code projects the states on free atoms' orbitals, made orthogonal by Löwdin's method, and our own script averages over energy, so counts and shares are approximate.", "A shell's centre is the mean energy of the middle 80% of its filled states, over all its element's atoms, and its marks are the means around their 10% and 90% points. Its count includes its share of the bonds, so a formally empty shell has one too.", "What a shell has below the lowest energy that is counted, as in the 2s bands of N, O and F, is left out, so its count can be short.", "Energies are from the valence-band top, and states are counted down to −12 eV. A shell may have gaps between its marks, so its centre is a mean and needn't be a level. Weight in a distant band can pull a mark far out, and the centre too.", "The U lowers the filled states of the shell that it acts on and raises the empty ones, so these figures depend on its size.", "The shares of the highest filled and the lowest empty state are means over any states that are degenerate with them. Those within 0.3 eV can differ, since a flatter band nearby can outweigh that state.", "The rest of the states lies in shells that aren't named, such as most elements' outer s, or in no orbital, as between the atoms. Most metals' empty p shells aren't projected on, so their neighbours' counts and shares take in part of that weight.", "The d shell of Dy is wide enough to take in part of the neighbours' states, so its weight in the filled states can be too high.", "The remaining notes are on the crystal's structure and ground state.", "Dy is calculated as trivalent, with its 4f electrons held in the core, so their moment and levels are left out. Its PAW file is pslibrary's, regenerated with an added f projector that was set by agreement with VASP.", "In our tests on oxides, the gap in r²SCAN with a U missed measured ones by 0.5 eV on average, and was about as often too wide as too narrow.", "r²SCAN+U can choose the wrong magnetic order, or give one to a crystal that really has none."], "structure": {"cell": {"a": 8.823, "b": 11.06, "c": 5.432}, "sites": [["Dy", "4a", 0, 0.1022, 0], ["Dy", "8b", 0.1927, 0.3948, 0.0478], ["Fe", "4a", 0, 0.3077, 0.5765], ["O", "4a", 0, 0.2831, 0.2336], ["O", "4a", 0, 0.4622, 0.7322], ["O", "8b", 0.1586, 0.2363, 0.7586], ["O", "8b", 0.1606, 0.0163, 0.2741]], "relaxed_in": "r²SCAN+U (U = 2.5 eV on Fe)", "starting_structure": "a calculated one from the Open Quantum Materials Database"}, "values": {"filled_shells": {"Dy 5d": {"electrons_per_atom": 1.2, "centre_eV": -2.54, "lower_mark_eV": -3.9, "upper_mark_eV": -1.1}, "Fe 3d": {"electrons_per_atom": 5.7, "centre_eV": -4.97, "lower_mark_eV": -6.1, "upper_mark_eV": -1.1}, "O 2p": {"electrons_per_atom": 5.0, "centre_eV": -1.96, "lower_mark_eV": -3.7, "upper_mark_eV": -0.5}}, "shares_within_0.3_eV_of_the_valence_band_top_percent": {"O 2p": 84, "Fe 3d": 12, "Dy 5d": 2, "the rest": 3}, "shares_within_0.3_eV_of_the_conduction_band_bottom_percent": {"Fe 3d": 78, "O 2p": 13, "Dy 5d": 7, "the rest": 3}, "shares_of_the_highest_filled_state_percent": {"O 2p": 86, "Fe 3d": 11, "Dy 5d": 1, "the rest": 2}, "shares_of_the_lowest_empty_state_percent": {"Fe 3d": 70, "O 2p": 13, "Dy 5d": 11, "the rest": 5}, "other_spins_edge_below_the_valence_band_top_eV": 0.2, "other_spins_edge_above_the_conduction_band_bottom_eV": 1.42, "top_and_bottom_have_opposite_spins": true}, "ground_state": {"method": "r²SCAN+U", "program": "our DFT code", "energy_above_hull_meV_per_atom": 15, "magnetic_order_without_4f_moments": "ferromagnetic"}, "run_times": {"this_property": ["Our DFT code, r²SCAN+U single point with density of states (20 atoms, 80 k-points, 640-point k-mesh for the density of states, spin-polarised): 69 s on 16 vCPUs (AMD EPYC)."]}}